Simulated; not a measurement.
{"formula": "KAg5S3", "space_group": "P-62c", "property": "point defect", "of": {"defect": "Mn on Ag's site", "site": ["Ag", "6h", 0.3085, 0.0036, 0.25]}, "method": {"name": "r²SCAN supercell at one k-point, searched from several starting structures in PBEsol, corrected for its size, and set against HSE06's band edges", "program": "VASP 6.6.1, with our DFT code for the band edges and the permittivity, and pydefect 0.10.1 for the correction", "known_error": "Twenty-nine levels of Ti to Cu, nearly all in tetrahedral semiconductors, were 0.2 eV from measured ones on average, but both in gaps of over 3.5 eV were 0.8 too high; formation energies were 0.5 eV off for Schottky and Frenkel pairs, nearly all in halides, and a like calculation of neutral oxygen vacancies was 0.8 eV off."}, "notes": ["Aligned by the mean electrostatic potential, HSE06's valence-band top lies 0.45 eV below r²SCAN's, and its conduction-band bottom 0.03 eV below r²SCAN's, whose gap is 0.79 eV with the supercell's settings. Unless it is said below, a deep level stays put while those edges move, so its depth changes by that edge's shift.", "Where Mn has a partly filled d or f shell, its levels are less sure, since r²SCAN misplaces such a shell.", "Only the nearest neighbours are listed, so longer bonds may be left out.", "The remaining notes are on the crystal's structure and ground state.", "r²SCAN puts Cu's and Ag's filled d levels too high, so such a compound's gap is typically 0.6 to 1.1 eV too narrow, and can close."], "caution": "Some of these results are doubtful; see the notes after them.", "values": {"host_band_gap_eV": 1.21, "stable_charges": [1, 0], "further_charges_may_be_stable": true, "transition_levels": [{"charges": "+1/0", "above_valence_band_eV": null, "below_conduction_band_eV": null}], "formation_energy_with_fermi_level_at_valence_band_top_eV": {"+1": 0.04, "0": null}, "formation_energy_with_fermi_level_in_mid_gap_eV": 0.64, "growth_for_these_energies": {"favours_the_defect": "most", "chemical_potentials_from_elements_at_0_K_eV": {"Mn": -1.78, "Ag": 0.0}, "in_equilibrium_with": ["elemental Ag", "solid MnS from the Materials Project", "solid K₂Mn₃S₄ from the Materials Project"]}, "unpaired_electrons": {"+1": 5}}, "structure": {"cell": {"a": 13.358, "c": 7.929}, "sites": [["K", "2a", 0, 0, 0], ["K", "4f", "1/3", "2/3", 0.0006], ["Ag", "6g", 0.475, 0, 0], ["Ag", "6h", 0.3085, 0.0036, 0.25], ["Ag", "6h", 0.3574, 0.3579, 0.25], ["Ag", "12i", 0.1541, 0.8208, 0.0004], ["S", "6h", 0.0895, 0.8728, 0.25], ["S", "6h", 0.1167, 0.5397, 0.25], ["S", "6h", 0.449, 0.2239, 0.25]], "relaxed_in": "r²SCAN", "starting_structure": "a measured one from the Crystallography Open Database"}, "ground_state": {"method": "r²SCAN", "program": "our DFT code", "energy_above_hull_meV_per_atom": 0, "magnetic_order": "none"}, "notes_on_the_results": {"notes": ["Charges from +4 to 0 were calculated, in a supercell of 108 atoms whose images lie 13.4 Å apart. There, at one mean-value k-point, away from Γ, VASP relaxed 31 defect structures with PBEsol, and then, with r²SCAN, the best at each charge that the defect held. A relaxation stops, often at its first step in the second functional, once it is predicted to gain under 4 meV more in the first or 8 meV in the second, and that gain is counted. One that runs out of steps may have up to 50 meV left. The size correction (after Kumagai and Oba) uses a static permittivity of 8.8 to 10.4 by axis. Of three sites it is on the one that is lowest at a charge of +4, by 0.02 and 0.48 eV in PBEsol. Its other charges were started only there, and on another site its levels may differ. Of the four sites that Ag has, only three were calculated.", "The level (+1/0) isn't given: a further electron may well be held like the one before it, but this method can't show how deeply. It isn't known whether the defect can turn negative.", "At a charge of +1, with five unpaired electrons and 94% of the atoms' spin on one Mn, it has 3 S at 2.37 to 2.42 Å and 6 Ag at 2.97 to 3.12 Å, where Ag had 3 S at 2.55 to 2.72 Å and 6 Ag at 2.96 to 3.02 Å.", "These further numbers aren't settled. By r²SCAN's own states, at +4, +3, +2, +1 and 0, (+1/0) lies 0.26 eV inside the conduction band.", "These numbers aren't settled, and are only for information. With the Fermi level at the valence-band top, the formation energy came out at 1.22 eV or less at a charge of 0. A bound isn't a run's energy, but that of the next charge with a weakly bound carrier added.", "With the Fermi level at the valence-band top, the formation energy is 3.14 eV at a charge of +2. By these runs that charge is never stable, and in a larger cell the defect may not keep it.", "Elemental Mn is taken as antiferromagnetic, body-centred cubic δ-Mn. That came out below α-Mn, the real form at room temperature, in the collinear magnetic orders that we calculated."]}, "run_times": {"this_property": ["Our DFT code, r²SCAN single point (54 atoms, 12 k-points): 67 s on 4 vCPUs (Intel Xeon).", "Our DFT code, HSE06 single point, 2 runs (54 atoms, 12 k-points): 7.3 to 8.2 min each on 32 vCPUs (Intel Xeon).", "Our DFT code, r²SCAN single point with band energies (54 atoms, 36 k-points, bands at 4 k-points): 53 s on 16 vCPUs (Intel Xeon).", "Our DFT code, r²SCAN DFPT Γ-point phonons, permittivity and Born charges with their ground state (54 atoms, 36 k-points, 96-point k-mesh for the density and further k-points of its own for the field's response): 31 min on 16 vCPUs (Intel Xeon).", "pydefect, finite-size charge corrections, 30 runs: 2 to 4 s each on 4 vCPUs (AMD EPYC), summing to 68 s.", "Its runs, timed or not, include those on the perfect crystal, and any on an element, but not those behind its hull of competing phases."]}}